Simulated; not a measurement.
{"formula": "Na2Ti2As2O", "space_group": "I4/mmm", "property": "relaxed structure and ground state", "method": {"name": "r²SCAN0", "program": "dft", "in_general": "The crystal is relaxed with density functional theory in a plane-wave PAW code, using r²SCAN0, a hybrid of r²SCAN with a quarter of exact exchange, with spin. DFT starts from a learned potential's guess (PET-MAD or PET-OMat) where that lies near the starting structure, and from the starting structure too where the guess goes far. A few collinear magnetic orders are tried wherever a moment survives, and the relaxation keeps the starting symmetry unless such an order lowers it. All this is at 0 K, for perfectly ordered crystals, without zero-point energy, spin–orbit coupling, a Hubbard U or long-range dispersion forces. Here r²SCAN relaxes each crystal first and searches its magnetic orders. r²SCAN0 then relaxes it again on a coarser k-mesh, and its energy is corrected to the usual mesh by the change that r²SCAN shows between the two. In HSE06, where we tested it, that leaves an error of about 2 meV per atom in an insulator, and up to 20 in a metal. Where both functionals give a crystal no moments and a gap of over 0.15 eV, and r²SCAN shows that the coarser mesh displaces its structure, that is corrected in the same way."}, "notes": ["r²SCAN0 began from r²SCAN's result, and ran on a coarser k-mesh. Its energy is corrected to the usual mesh by the change that r²SCAN shows between the two, which in a metal leaves it uncertain by 5 to 20 meV per atom."], "structure": {"cell": {"a": 4.105, "c": 15.073}, "sites": [["Na", "4e", 0, 0, 0.181], ["Ti", "4c", 0, 0.5, 0], ["As", "4e", 0, 0, 0.3824], ["O", "2a", 0, 0, 0]], "relaxed_in": "r²SCAN0", "starting_structure": "a calculated one from the Materials Project", "before_relaxation": {"space_group": "I4/mmm", "cell": {"a": 4.07, "c": 15.477}, "sites": [["Na", "4e", 0, 0, 0.182], ["Ti", "4c", 0, 0.5, 0], ["As", "4e", 0, 0, 0.3825], ["O", "2a", 0, 0, 0]]}}, "values": {"volume_Å3_per_atom": 18.14, "density_g_per_cm3": 4.02, "formation_energy_eV_per_atom": -1.504, "band_gap_eV": 0.0, "magnetic_order": "ferromagnetic", "net_spin_moment_μB_per_formula_unit": 2.0, "largest_atomic_spin_moment_μB": 0.75}, "notes_on_the_results": {"notes": ["Relaxed Na₂Ti₂As₂O: space group I4/mmm, 7 atoms in the primitive cell, 18.14 Å³ per atom, 4.02 g/cm³", "Neighbours: Na has 1 O at 2.73 Å and 5 As (1 at 3.04 and 4 at 3.06 Å) [NaOAs₅ octahedron, angles 72 to 108°]. Ti has 2 O at 2.05 Å (180° apart), 4 As at 2.71 Å and 4 Ti at 2.90 Å [TiO₂As₄ octahedron, angles 82 to 98°]. As has 4 Ti at 2.71 Å and 5 Na (1 at 3.04 and 4 at 3.06 Å). O has 4 Ti at 2.05 Å and 2 Na at 2.73 Å. The shortest Na–Ti distance is 3.41 Å and Na–Na 3.57 Å.", "Formation energy: −1.504 eV per atom, from bcc Na (space group Im-3m), ω-Ti (space group P6/mmm, ferrimagnetic in the lowest state that our search found in r²SCAN0, unlike the real metal; r²SCAN0 puts this form 99 meV per atom lower than hcp Ti), grey As (space group R-3m) and O₂ molecules.", "Magnetism: undecided, since r²SCAN0 can't rank its best parallel and opposed orders. The results here are for the one that is ferromagnetic, with a net moment of 2.00 μB per formula unit (μ₀M = 0.184 T). The pairs that O bridges at over 140° are Ti–O–Ti at 4.10 Å (180°). The moments within atomic spheres, whose radii are about 0.4 of each atom's shortest bond and so grow with it, are Ti 0.75, As −0.10, O −0.05 μB. r²SCAN searched the magnetic orders from nine collinear starts, and its best with opposed spins was then relaxed in r²SCAN0 too. In r²SCAN0 that lies 23 meV per Ti above parallel spins, give or take 70 on these k-meshes, which is too little to rank them. In r²SCAN itself, the best order with opposed spins lies 20 meV per Ti below parallel spins.", "The d or f electrons can settle in several states. Started from orbitals that a U had ordered, they end 5 meV per atom lower than from the usual start, before r²SCAN0 moves any atom, and that state is given. The U itself isn't in the result. In a metal so small a difference may come from the coarse k-mesh, so the other state may be the lower.", "r²SCAN had relaxed the crystal to 17.96 Å³ per atom.", "Band gap (r²SCAN0): none, so it is a metal."]}, "run_times": {"this_calculation": ["The learned potential PET-MAD, first guess at the structure, which DFT may not use (7 atoms): 23 s on 4 vCPUs (AMD EPYC).", "r²SCAN single point, 14 runs: from 4 s (7 atoms, 64 k-points, spin-polarised) to 26 s (7 atoms, 800 k-points, spin-polarised) on 4 vCPUs, summing to 2.8 min.", "r²SCAN single point, 13 runs (spin-polarised): from 6 s (14 atoms, 144 k-points, light settings) to 45 s (28 atoms, 200 k-points) on 16 vCPUs, summing to 3.9 min.", "r²SCAN relaxation (7 atoms, 400 k-points, spin-polarised, 5 steps): 20 s on 4 vCPUs (Intel Xeon 6975P-C).", "r²SCAN relaxation, 2 runs (spin-polarised): 18 s (7 atoms, 800 k-points, 4 steps) and 1.7 min (28 atoms, 100 k-points, 5 steps) on 16 vCPUs.", "r²SCAN relaxation (14 atoms, 392 k-points, spin-polarised, 4 steps): 4 s on one H100 GPU.", "r²SCAN0 single point (28 atoms, 18 k-points, spin-polarised): 51 s on 32 vCPUs (AMD EPYC).", "PBEsol+U single point, 4 runs (spin-polarised): from 6 s (7 atoms, 25 k-points) to 20 s (28 atoms, 9 k-points) on 4 vCPUs (Intel Xeon), summing to 46 s.", "PBEsol+U search for the lowest filling of the orbitals, 2 runs (spin-polarised, light settings): 14 s (7 atoms, 25 k-points) and 12 min (28 atoms, 9 k-points) on 4 vCPUs (Intel Xeon).", "r²SCAN0 single point (28 atoms, 18 k-points, spin-polarised): 9.9 min on 32 vCPUs (Intel Xeon).", "r²SCAN0 single point, 2 runs (7 atoms, 72 k-points, spin-polarised): 98 s to 2.7 min each on 16 vCPUs.", "r²SCAN0 relaxation (7 atoms, 72 k-points, spin-polarised, 5 steps): 3.6 min on 16 vCPUs (AMD EPYC).", "r²SCAN0 relaxation (28 atoms, 18 k-points, spin-polarised, 5 steps): 22 min on 32 vCPUs (Intel Xeon).", "Together these used 22 vCPU-hours and 4 s of an H100."]}}